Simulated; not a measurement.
{"formula": "Nb4Rh5As5", "space_group": "I-4", "property": "relaxed structure and formation energy", "method": {"name": "r²SCAN", "program": "dft", "known_error": "On compounds other than oxides and halides in our tests, it missed measured formation enthalpies by 0.06 eV per atom and volumes by 1.6% on average. Its competing phases and elements may have used any of our builds. Put on one zero, their energies agreed within 0.13 meV per atom in nine of ten, but about one magnetic run in fifty ended in another state."}, "notes": ["A learned potential took the relaxation's first steps, and DFT finished it. No distortion of lower symmetry was looked for, except any that an order of spins or orbitals brings, so the crystal may be unstable against one.", "The hull is built from a list of measured and predicted phases of these elements, in the same method. Most of those were relaxed by a learned potential and then loosely by DFT, which in a few left the potential's cell as it was.", "In our tests the cohesive energies of 22 transition metals missed by 0.4 eV per atom on average, and a compound carries its elements' errors in proportion.", "A label such as Rh1 counts that element's sites, in the structure's order.", "The formation energy is relative to bcc Nb, fcc Rh and black As (not its usual form).", "Our list of phases has no other structure of this formula, so none was compared."], "values": {"formation_energy_eV_per_atom": -0.648, "energy_above_hull_meV_per_atom": 17, "cohesive_energy_eV_per_atom": 5.45, "band_gap_eV": 0.99, "gap_is_direct": false, "least_direct_gap_eV": 1.21, "density_g_per_cm3": 8.1, "volume_Å3_per_atom": 18.45, "magnetic_order": "none", "dimensions_of_bonding": 3, "is_polar": false, "nearest_neighbours_Å": {"Nb–Rh": 2.51, "Rh–As": 2.51}, "neighbours": {"Nb": "4 Rh (2 at 2.51, 1 at 2.52 and 1 at 2.57 Å) and 6 As at 2.93 to 3.05 Å", "Rh1": "4 Nb at 2.57 Å and 4 As at 2.60 Å [RhAs₄ tetrahedron]", "Rh2": "3 Nb (2 at 2.51 and 1 at 2.52 Å) and 4 As at 2.51 to 2.61 Å [RhAs₄ tetrahedron, angles 103 to 115°]", "As1": "4 Rh at 2.61 Å and 4 Nb at 2.93 Å", "As2": "4 Rh at 2.51 to 2.60 Å and 5 Nb at 2.93 to 3.05 Å"}, "lowest_mixture_of_other_formulas": [{"formula": "NbAs", "space_group": "I4_1md", "share_of_atoms": 0.486, "formation_energy_eV_per_atom": -0.792, "structure_is_from": "the Materials Project"}, {"formula": "Rh2As", "space_group": "Fm-3m", "share_of_atoms": 0.343, "formation_energy_eV_per_atom": -0.525, "structure_is_from": "the Materials Project"}, {"formula": "NbRh3", "space_group": "P6_3/mmc", "share_of_atoms": 0.171, "formation_energy_eV_per_atom": -0.582, "structure_is_from": "the Materials Project"}], "energy_above_that_mixture_meV_per_atom": 17}, "structure": {"cell": {"a": 9.31, "c": 5.96}, "sites": [["Nb", "8g", 0.0991, 0.2008, 0.2519], ["Rh", "2a", 0, 0, 0], ["Rh", "8g", 0.1063, 0.7108, 0.4863], ["As", "2c", 0, 0.5, 0.25], ["As", "8g", 0.0935, 0.2102, 0.7534]], "relaxed_in": "r²SCAN", "before_relaxation": {"source": "a calculated one from the Open Quantum Materials Database", "space_group": "I-4", "cell": {"a": 9.373, "c": 5.996}, "sites": [["Nb", "8g", 0.099, 0.2007, 0.2515], ["Rh", "2a", 0, 0, 0], ["Rh", "8g", 0.1059, 0.7103, 0.4874], ["As", "2c", 0, 0.5, 0.25], ["As", "8g", 0.0938, 0.21, 0.753]]}}, "notes_on_the_results": {"notes": ["Through its 6 As, Nb shares faces with 4 Rh, edges with 9 Nb, and corners with 5 Nb (Nb–As–Nb 175 to 180°) and 12 Rh. Through its 4 As, Rh1 shares faces with 4 Nb, and corners with 8 Nb and 12 Rh (Rh–As–Rh 106 to 109°). Through its 4 As, Rh2 shares faces with 3 Nb, and corners with 10 Nb and 12 Rh (Rh–As–Rh 106 to 120°).", "No moments survive from a start with parallel spins.", "The band gap is indirect, from the zone-boundary point k = (0.5, 0, 0.5) to the zone-boundary point k = (0.5, 0.5, 0). The least direct gap lies at the zone-boundary point k = (0.5, 0.5, 0). Here k is in the reciprocal axes of the conventional cell.", "At its size, the gap in r²SCAN is typically 20 to 40% too narrow, by our tests, and can be under half the real one."]}, "run_times": {"relaxation_and_ground_state": ["The learned potential PET-MAD, first guess at the structure, which DFT may not use (14 atoms): 15 s on 4 vCPUs (Intel Xeon).", "r²SCAN single point, 2 runs (14 atoms): 18 s (32 k-points, spin-polarised) and 23 s (160 k-points) on 4 vCPUs (AMD EPYC).", "r²SCAN relaxation (14 atoms, 81 k-points, 5 steps): 14 s on 16 vCPUs (AMD EPYC).", "r²SCAN single point with band energies, 2 runs (14 atoms, 32 k-points): 19 s (bands at 14 k-points) and 28 s (bands at 43 k-points) on 4 vCPUs (AMD EPYC).", "Together these used 11 vCPU-minutes."]}}